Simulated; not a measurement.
{"formula": "NaMnPO4", "space_group": "Cmcm", "property": "band gap", "method": {"name": "HSE06, without phonons or spin–orbit coupling", "program": "dft"}, "notes": ["Excitations within a partly filled d shell can absorb light far below this gap.", "Coordinates of k are in the reciprocal axes of the conventional cell.", "The remaining notes are on the crystal's structure and ground state.", "r²SCAN+U can choose the wrong magnetic order, or give one to a crystal that really has none."], "caution": "The crystal's structure or ground state is in some doubt; see the notes after the results.", "values": {"band_gap_eV": 5.07, "gap_type": "indirect", "valence_top_at": "zone-boundary point k = (0.5, 0.5, 0.5)", "conduction_bottom_at": "Γ", "least_direct_gap_eV": 5.5, "least_direct_gap_at": "Γ", "sizes_of_the_largest_moments_within_atomic_spheres_μB": {"Mn": 4.22}}, "measured": ["Measured on NaMnPO4 (Pnma): band gap 5.18 eV (powder, UV-vis absorption)."], "structure": {"cell": {"a": 5.445, "b": 8.552, "c": 6.849}, "sites": [["Na", "4c", 0, 0.3136, 0.25], ["Mn", "4a", 0, 0, 0], ["P", "4c", 0, 0.6591, 0.25], ["O", "8f", 0, 0.2382, 0.5679], ["O", "8g", 0.232, 0.5517, 0.25]], "relaxed_in": "r²SCAN+U (U = 1.7 eV on Mn)", "starting_structure": "a calculated one from the Open Quantum Materials Database"}, "ground_state": {"method": "r²SCAN+U", "program": "dft", "energy_above_hull_meV_per_atom": 12, "band_gap_eV": 4.04, "magnetic_order": "antiferromagnetic"}, "notes_on_the_results": {"notes": ["The remaining notes are on the crystal's structure and ground state.", "The crystal lies 12 meV per atom above another structure of this formula, one from the Materials Project in space group Pnma.", "In rougher runs, whose k-points may differ, another magnetic order lies only 2.2 meV per Mn above the one that is given, and has a gap in r²SCAN+U that is about 0.4 eV narrower."], "on_the_method": {"known_error": "We have no test on such salts of divalent manganese, and in our tests on ten ionic halides without moments, to which it gave 4 to 6 eV, HSE06 was 1.1 to 2.6 eV narrower than the measured band gap."}}, "run_times": {"this_property": ["HSE06 single point with band energies (14 atoms, 45 k-points, bands at 6 k-points, spin-polarised): 32 s on 16 vCPUs (Intel Xeon)."]}}